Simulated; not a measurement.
{"formula": "Ca6RhPd", "space_group": "C2/m", "property": "relaxed structure and formation energy", "method": {"name": "r²SCAN+rVV10", "program": "dft", "known_error": "On layered crystals in our tests, it missed measured formation enthalpies by 0.08 eV per atom and volumes by 1.9% on average. Its competing phases and elements may have used any of our builds. Put on one zero, their energies agreed within 0.13 meV per atom in nine of ten, but about one magnetic run in fifty ended in another state."}, "notes": ["A learned potential took the relaxation's first steps, and DFT finished it. No distortion of lower symmetry was looked for, except any that an order of spins or orbitals brings, so the crystal may be unstable against one.", "The hull is built from a list of measured and predicted phases of these elements, in the same method. Most of those were relaxed by a learned potential and then loosely by DFT, which in a few left the potential's cell as it was.", "In our tests the cohesive energies of 22 transition metals missed by 0.4 eV per atom on average, and a compound carries its elements' errors in proportion.", "The states at the Fermi level are averaged over about 0.1 eV.", "A label such as Ca1 counts that element's sites, in the structure's order.", "Our list of phases has no other structure of this formula, so none was compared."], "caution": "Some of these results are doubtful; see the notes after them.", "values": {"formation_energy_eV_per_atom": -0.273, "energy_above_hull_meV_per_atom": 68, "cohesive_energy_eV_per_atom": 3.22, "band_gap_eV": 0.0, "states_at_fermi_level_per_eV_per_atom": 0.55, "unenhanced_sommerfeld_coefficient_mJ_per_K2_per_mol_of_atoms": 1.29, "density_g_per_cm3": 2.77, "volume_Å3_per_atom": 33.71, "magnetic_order": "ferromagnetic", "kind_of_order_is_decided_in_this_method": false, "net_moment_μB_per_formula_unit": 0.17, "dimensions_of_bonding": 2, "is_polar": false, "nearest_neighbours_Å": {"Ca–Rh": 2.76, "Ca–Pd": 2.84}, "neighbours": {"Ca1": "1 Rh at 2.76 Å and 1 Pd at 2.84 Å (Rh–Ca–Pd 179°)", "Ca2": "1 Rh at 2.77 Å and 1 Pd at 2.84 Å (Rh–Ca–Pd 94°)", "Rh": "6 Ca (2 at 2.76 and 4 at 2.77 Å) [octahedron]", "Pd": "6 Ca at 2.84 Å [octahedron, angles 84 to 96°]"}, "shortest_distances_of_other_pairs_Å": {"Ca–Ca": 3.82}, "lowest_mixture_of_other_formulas": [{"formula": "Ca5Pd2", "space_group": "C2/c", "share_of_atoms": 0.438, "formation_energy_eV_per_atom": -0.458, "structure_is_from": "the Materials Project"}, {"formula": "Ca3Rh", "space_group": "Pnma", "share_of_atoms": 0.375, "formation_energy_eV_per_atom": -0.278, "structure_is_by_analogy": true}, {"formula": "Ca5Rh", "space_group": "Pnma", "share_of_atoms": 0.188, "formation_energy_eV_per_atom": -0.195, "structure_is_from": "the Materials Project"}], "energy_above_that_mixture_meV_per_atom": 68}, "structure": {"cell": {"a": 6.948, "b": 11.719, "c": 6.946, "beta": 107.53}, "sites": [["Ca", "4i", 0.2479, 0, 0.7553], ["Ca", "8j", 0.2424, 0.1629, 0.2447], ["Rh", "2a", 0, 0, 0], ["Pd", "2d", 0, 0.5, 0.5]], "relaxed_in": "r²SCAN+rVV10", "before_relaxation": {"source": "a calculated one from the Alexandria database", "space_group": "C2/m", "cell": {"a": 6.986, "b": 11.754, "c": 6.983, "beta": 107.64}, "sites": [["Ca", "4i", 0.2484, 0, 0.7559], ["Ca", "8j", 0.2419, 0.1645, 0.2452], ["Rh", "2a", 0, 0, 0], ["Pd", "2d", 0, 0.5, 0.5]]}}, "notes_on_the_results": {"notes": ["The strongest bonds, judged by their lengths, form layers, and the shortest contact between those is Ca–Ca at 3.95 Å.", "The formation energy is relative to fcc Ca, fcc Rh and fcc Pd (ferromagnetic in r²SCAN+rVV10, unlike the real metal; the moments lower that metal by about 10 meV per Pd atom).", "The magnetic order is undecided, since no order with opposed spins was tried. DFT often gives a metal weak moments that the real one lacks, so this one's may not be real.", "The Ca–Ca contact of 3.95 Å isn't counted as a bond, but is at most 5% longer than the bonds in Ca metal, so the crystal's bonding may well be three-dimensional after all."]}, "run_times": {"relaxation_and_ground_state": ["The learned potential PET-MAD, first guess at the structure, which DFT may not use (8 atoms): 10 s on 4 vCPUs (AMD EPYC).", "r²SCAN+rVV10 single point, 2 runs (8 atoms): 14 s (5×5×5 k-mesh, light settings) and 18 s (32 k-points, spin-polarised) on 4 vCPUs (AMD EPYC).", "r²SCAN+rVV10 single point, 3 runs (8 atoms, spin-polarised): from 9 s (5×5×5 k-mesh, light settings) to 64 s (336 k-points) on 16 vCPUs, summing to 95 s.", "r²SCAN+rVV10 relaxation (8 atoms, 160 k-points, spin-polarised, 6 steps): 79 s on 16 vCPUs (AMD EPYC).", "r²SCAN+rVV10 single point with band energies (8 atoms, 336 k-points, bands at 244 k-points, spin-polarised): 70 s on 16 vCPUs (AMD EPYC).", "Together these used 68 vCPU-minutes."]}}